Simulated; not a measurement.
{"formula": "V4WRu3", "space_group": "Pmmm", "property": "Mössbauer parameters", "of": {"nucleus": "99Ru"}, "method": {"name": "r²SCAN", "program": "dft", "known_error": "In our tests its isomer shifts missed 11 measured ones by 0.06 mm/s on average, of a range of 1.9."}, "notes": ["The parameters are for atoms at rest. Velocities are for the γ ray of 89.4 keV. The coupling is eQVzz, for the excited level's tabulated quadrupole moment Q of +231 mb (Stone, IAEA, INDC(NDS)-0833, 2021). A site's number counts its element's sites in the structure's order.", "The hyperfine field rests on the calculated magnetic order, leaves out its orbital and dipolar parts, which can be as large, and isn't given as a value. In our tests on two oxides, with parallel spins, it was 0.9 and 2.9 times the measured one.", "The isomer shift is against Ru metal, from the density at the nucleus by a straight line that is fitted to the measured shifts of 11 sites. Four of those are complex ions, which we calculated in salts of our own choice. We haven't compared this nucleus's calculated couplings with measured ones.", "Spin–orbit coupling is left out, which can move the gradients at and beside W. In our tests it moved some heavy elements' by next to nothing, and Bi's in Bi₂Se₃ by over half.", "The gradients are those of the magnetic state, whose order, uneven filling of the orbitals or slight distortion can give a site a gradient or an asymmetry that the structure's symmetry forbids.", "Where the asymmetry is near 1, the signs and Vzz's axis say little.", "The remaining notes are on the crystal's structure and ground state.", "r²SCAN can give a metal moments that are too large, or that the real one lacks, and can choose the wrong order."], "values": {"sites": {"Ru1": {"isomer_shift_mm_per_s": 0.06, "quadrupole_coupling_mm_per_s": -0.09, "Vzz_1e21_V_per_m2": -1.19, "asymmetry": 0.84, "Vzz_axis": "along b", "contact_hyperfine_field_T": null}, "Ru2": {"isomer_shift_mm_per_s": 0.1, "quadrupole_coupling_mm_per_s": 0.26, "Vzz_1e21_V_per_m2": 3.32, "asymmetry": 0.01, "Vzz_axis": "along a", "contact_hyperfine_field_T": null}}, "mean_isomer_shift_mm_per_s": 0.08}, "structure": {"cell": {"a": 3.01, "b": 4.256, "c": 8.512}, "sites": [["V", "1a", 0, 0, 0], ["V", "1c", 0, 0, 0.5], ["V", "2r", 0, 0.5, 0.2486], ["W", "1f", 0.5, 0.5, 0], ["Ru", "1h", 0.5, 0.5, 0.5], ["Ru", "2s", 0.5, 0, 0.2549]], "relaxed_in": "r²SCAN", "starting_structure": "a calculated one from the Alexandria database"}, "ground_state": {"method": "r²SCAN", "program": "dft", "energy_above_hull_meV_per_atom": 20, "magnetic_order": "ferromagnetic"}, "notes_on_the_results": {"notes": ["At Ru1 the calculation gives a contact hyperfine field of −3.7 T, counted as positive along the crystal's net spin moment.", "At Ru2 the calculation gives a contact hyperfine field of −2.2 T, counted as positive along the crystal's net spin moment.", "By Löwdin's projections, Ru1's d orbitals hold 7.35 electrons, and dxy + dx²−y² − (dxz + dyz)/2 − dz² is 0.00, with z along the axis of Vzz; Ru2's d orbitals hold 7.32 electrons, and dxy + dx²−y² − (dxz + dyz)/2 − dz² is +0.02, with z along the axis of Vzz. These counts move charge from anions to cations, so they compare only between sites with like neighbours, and to about 0.03 electron. A positive imbalance makes Vzz more positive, but uneven p orbitals, which aren't counted, often outweigh it."]}, "run_times": {"this_property": ["r²SCAN single point with electric field gradients, 2 runs (8 atoms, spin-polarised): 79 s (1,650 k-points) and 1.7 min (3,528 k-points) on 16 vCPUs (AMD EPYC).", "r²SCAN single point (8 atoms, 768 k-points, spin-polarised): 42 s on 16 vCPUs (AMD EPYC).", "Together these used 59 vCPU-minutes."]}}